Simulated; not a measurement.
{"formula": "V8Cr", "space_group": "I4/mmm", "property": "altermagnetism and spin splitting", "method": {"name": "r²SCAN", "program": "dft", "known_error": "Its classing of a given order agreed with a second analysis for all 137 antiferromagnets in our tests, so it is as sure as the calculated order and structure."}, "notes": ["The remaining notes are on the crystal's structure and ground state.", "r²SCAN puts the magnetic metals Cr, Fe and Co too low in energy beside many of their compounds, so one that has been made can seem unstable, most of all where that element is among its competing phases."], "caution": "The crystal's structure or ground state is in some doubt; see the notes after the results.", "values": {"is_altermagnet": false, "largest_spin_moment_within_a_sphere_μB": 0.82}, "structure": {"cell": {"a": 8.938, "c": 2.962}, "sites": [["V", "8h", 0.338, 0.338, 0], ["V", "8i", 0.3332, 0, 0], ["Cr", "2a", 0, 0, 0]], "relaxed_in": "r²SCAN", "starting_structure": "a calculated one from the Alexandria database"}, "ground_state": {"method": "r²SCAN", "program": "dft", "energy_above_hull_meV_per_atom": 10, "magnetic_order": "antiferromagnetic"}, "notes_on_the_results": {"notes": ["In the calculated order, spins are opposed in all of the V2–V2 pairs at 2.96 Å and in all at 2.98 Å. An element's sites are numbered as they come in the structure. The real crystal's pattern can be another.", "It isn't an altermagnet, since a translation takes one spin's atoms to the other's, which makes the two spins' bands the same at every k-point. None of the orders that were searched is one.", "The remaining notes are on the crystal's structure and ground state.", "DFT often gives a metal weak moments that the real one lacks, so this one's may not be real.", "In its magnetic order, a distortion strains the crystal by up to 2.1% and shifts atoms by up to 0.02 Å, which is averaged out in the structure that is given."]}}